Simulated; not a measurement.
{"formula": "TiCl2", "space_group": "P-3m1", "property": "surface energy and band edges", "of": {"face": "(0 0 0 1)", "termination": "Cl, with Ti at 1.40 Å beneath it as cut"}, "method": {"name": "r²SCAN+U+rVV10 (U = 1.4 eV on Ti) on a slab, with HSE06 for the band edges that are marked so", "program": "dft", "known_error": "Magnets with a gap are untested, and on ten faces of other crystals ionisation energies were on average 0.8 eV too low in r²SCAN and 0.4 eV off in HSE06, and up to 1.7 and 1.1 too low. No slab in those tests had a U."}, "notes": ["The slab was started in the crystal's magnetic order, and no other was tried at the face.", "Layers, chains or molecules can stay where the learned potential left them, with forces under the limit, so the outer atoms' moves are unsure.", "The moments are sizes, for each element's outermost atoms, however deep those lie. Each is within a sphere whose radius is about 0.4 of its atom's shortest bond, so a change in that bond at the face changes the value by that alone.", "The cut breaks no bond between nearest neighbours.", "In the slab's middle, the orbitals that have a U started from the crystal's own filling. Near its faces they went on from a thinner slab's, which had started from that too. The free atoms were slightly shaken. The outer ions' other fillings weren't searched, and one may lie lower.", "The slab is bare and stoichiometric. A learned potential (PET-OMat) chose its cut and starting positions, from which r²SCAN+U+rVV10 relaxed it, with its middle held. A reconstruction may have been missed.", "The remaining notes are on the crystal's structure and ground state.", "In our tests on five chlorides and bromides, the gap in r²SCAN with a U was up to 1.5 eV too narrow.", "r²SCAN+U+rVV10 can choose the wrong magnetic order, or give one to a crystal that really has none."], "caution": "Some of these results are doubtful; see the notes after them.", "values": {"surface_energy_J_per_m2": null, "ionisation_energy_eV": 5.27, "electron_affinity_eV": 3.19, "ionisation_energy_hse06_eV": 5.44, "electron_affinity_hse06_eV": 2.83, "gap_at_face_eV": 2.08, "tensile_surface_stress_averaged_over_directions_N_per_m": 0.0, "outer_atoms_move_out_from_slab_middle_A": {"Cl": 0.02}, "moment_within_spheres_of_topmost_atoms_μB": {"Ti": 1.54}, "their_moment_within_spheres_in_the_crystal_μB": {"Ti": 1.54}}, "structure": {"cell": {"a": 3.705, "c": 5.792}, "sites": [["Ti", "1a", 0, 0, 0], ["Cl", "2d", "1/3", "2/3", 0.2416]], "relaxed_in": "r²SCAN+U+rVV10 (U = 1.4 eV on Ti)", "starting_structure": "a calculated one from the Materials Project", "slab": {"atoms": 24, "thickness_A": 23.2, "surface_cell": {"a": 3.72, "b": 6.39, "gamma": 90.0}}}, "ground_state": {"method": "r²SCAN+U+rVV10", "program": "dft", "energy_above_hull_meV_per_atom": 0, "magnetic_order": "antiferromagnetic", "kind_of_order_is_decided_in_this_method": false}, "notes_on_the_results": {"notes": ["Relaxed in a learned potential, the crystal would itself distort in this face's cell. That may have lowered the surface energy by up to 0.48 J/m², so it isn't given as a value. The slab's free planes may have distorted too, so its other values are less sure.", "In HSE06 the crystal and the slab may have their open shells in different states, so its band edges are less sure.", "The remaining notes are on the crystal's structure and ground state.", "The crystal's relaxation moved far from the starting structure.", "The lowest calculated mixture of competing phases rests on the fitted energy of Ti, with which that metal's compounds are usually off by 0.1 eV for each of its atoms, and seldom by over 0.3. Alloys and other metal-rich compounds of Ti are left out in r²SCAN+U+rVV10, and one of them might lower the mixture.", "The magnetic order is undecided, since the states that were compared may fill their orbitals differently.", "In its magnetic order, a distortion strains the crystal by up to 0.6%, which is averaged out in the structure that is given."]}, "run_times": {"this_property": ["The learned potential PET-OMat, first guess at the structure, which DFT may not use (6 atoms): 9 s on 4 vCPUs (Intel Xeon).", "The learned potential PET-OMat, screening and relaxations of candidate slabs, 3 runs (at most 96 atoms): from 49 s (1 face) to 84 s (12 faces) on 16 vCPUs, summing to 3.1 min.", "r²SCAN+U+rVV10 relaxation in a fixed cell, 11 runs (spin-polarised): from 11 s (6 atoms, 120 k-points, 4 steps) to 6.9 min (48 atoms, 6 k-points, cell with vacuum, 7 steps) on 16 vCPUs, summing to 27 min.", "r²SCAN+U+rVV10 single point, 3 runs (6 atoms, spin-polarised): from 8 s (120 k-points) to 16 s (112 k-points) on 4 vCPUs (AMD EPYC), summing to 33 s.", "r²SCAN+U+rVV10 single point, 12 runs (spin-polarised, cell with vacuum): from 8 s (18 atoms, 8 k-points) to 75 s (66 atoms, 8 k-points) on 16 vCPUs, summing to 7.7 min.", "r²SCAN+U+rVV10 single point with band energies, 4 runs (spin-polarised, cell with vacuum): from 60 s (42 atoms, 12 k-points, bands at 20 k-points) to 3.4 min (66 atoms, 8 k-points, bands at 17 k-points) on 16 vCPUs, summing to 8.4 min.", "r²SCAN+U+rVV10 single point with band energies (6 atoms, 54 k-points, bands at 1 k-point, spin-polarised): 6 s on 4 vCPUs (AMD EPYC).", "HSE06 single point with band energies (6 atoms, 54 k-points, bands at 5 k-points, spin-polarised): 23 s on 16 vCPUs (AMD EPYC).", "HSE06 single point, 4 runs (spin-polarised, cell with vacuum): from 8.6 min (18 atoms, 8 k-points) to 37 min (48 atoms, 2 k-points) on 16 vCPUs, summing to 90 min.", "Together these used 37 vCPU-hours.", "These runs were for 4 cuts of its faces together."]}}